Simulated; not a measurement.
{"formula": "MnFe2Ge3", "space_group": "Cmmm", "property": "magnetic moments under pressure", "method": {"name": "r²SCAN, from cells of slightly less and more volume with the shape and atoms relaxed, at 0 K", "program": "dft", "known_error": "In our tests of r²SCAN on three strongly magnetic metals, the net moment's fall with pressure was within 12% of the measured one in two of them, but three times too small in YFe₂, and in 29 crystals whose d ln m/d ln V was 1 or more, another meta-GGA found no magnetic order in half, and typically differed by a factor of two in the rest."}, "notes": ["The remaining notes are on the crystal's structure and ground state.", "r²SCAN puts the magnetic metals Cr, Fe and Co too low in energy beside many of their compounds, so one that has been made can seem unstable, most of all where that element is among its competing phases.", "r²SCAN can give a metal moments that are too large, or that the real one lacks, and can choose the wrong order."], "values": {"log_moment_slope_with_log_volume": 2.04, "hydrostatic_bulk_modulus_GPa": 108}, "structure": {"cell": {"a": 4.949, "b": 8.704, "c": 4.101}, "sites": [["Mn", "2a", 0, 0, 0], ["Fe", "4e", 0.25, 0.25, 0], ["Ge", "2b", 0.5, 0, 0], ["Ge", "4j", 0, 0.1671, 0.5]], "relaxed_in": "r²SCAN", "starting_structure": "a calculated one from the Open Quantum Materials Database"}, "ground_state": {"method": "r²SCAN", "program": "dft", "energy_above_hull_meV_per_atom": 54, "magnetic_order": "antiferromagnetic"}, "notes_on_the_results": {"notes": ["With 2% less and more volume (steps of 0.02 in ln V), and the shape and atoms relaxed, in the same magnetic order, the pressure changes by +2.18 and −2.15 GPa, which is a bulk modulus of 108 GPa. Each 1% of volume changes a by 0.32%, b by 0.37% and c by 0.32%.", "The integral of the spin density's size, which is 1.28 μB per atom, changes by −4.60% when squeezed and by +3.54% when stretched, so d ln m/d ln V is 2.04."]}, "run_times": {"this_property": ["r²SCAN relaxation in a fixed cell, 6 runs (12 atoms, 480 k-points, spin-polarised): from 19 s (1 step) to 32 s (3 steps) on 16 vCPUs (AMD EPYC), summing to 2.5 min."]}}